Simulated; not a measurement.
{"formula": "Ba2Sn2Bi", "space_group": "Cmmm", "property": "Mössbauer parameters", "of": {"nucleus": "119Sn"}, "method": {"name": "r²SCAN+rVV10", "program": "dft", "known_error": "In our tests its isomer shifts missed 27 measured ones by 0.12 mm/s on average, and its splittings were typically a quarter off, and too large for tin(II)."}, "notes": ["The parameters are for atoms at rest. Velocities are for the γ ray of 23.87 keV. The splitting has the sign of eQVzz, for the excited level's tabulated quadrupole moment Q of −132 mb (Stone, IAEA, INDC(NDS)-0833, 2021).", "The isomer shift is against CaSnO₃ or SnO₂, from the density at the nucleus by a straight line that is fitted to the measured shifts of 27 sites. How well it ranks similar crystals hasn't been tested.", "Spin–orbit coupling is left out, which can move the gradients at and beside Sn and Bi. In our tests it moved some heavy elements' by next to nothing, and Bi's in Bi₂Se₃ by over half."], "values": {"sites": {"Sn": {"isomer_shift_mm_per_s": 2.17, "quadrupole_splitting_mm_per_s": 1.19, "Vzz_1e21_V_per_m2": -14.4, "asymmetry": 0.02, "Vzz_axis": "along c"}}}, "structure": {"cell": {"a": 4.706, "b": 15.969, "c": 4.815}, "sites": [["Ba", "4i", 0, 0.1181, 0], ["Sn", "4j", 0, 0.3017, 0.5], ["Bi", "2c", 0.5, 0, 0.5]], "relaxed_in": "r²SCAN+rVV10", "starting_structure": "a calculated one from the Alexandria database"}, "ground_state": {"method": "r²SCAN+rVV10", "program": "dft", "energy_above_hull_meV_per_atom": 36, "magnetic_order": "none"}, "notes_on_the_results": {"notes": ["By Löwdin's projections, Sn's valence shell holds 1.40 s and 2.77 p electrons, of which the p orbital along the axis of Vzz holds 1.08 electrons, and the two across it 0.84 each on average. These counts move charge from anions to cations, so they compare only between sites with like neighbours, and to about 0.03 electron. In our tests such counts followed large changes of a gradient, but not always those of about 10%. In a few test crystals an s electron was worth about +3.6 mm/s of shift, and a p electron −0.4."]}, "run_times": {"this_property": ["r²SCAN+rVV10 single point with electric field gradients, 2 runs (5 atoms): 10 s (1,080 k-points) and 14 s (2,160 k-points) on 16 vCPUs (AMD EPYC).", "r²SCAN+rVV10 single point (5 atoms, 480 k-points): 27 s on 4 vCPUs (AMD EPYC).", "Together these used 8.2 vCPU-minutes."]}}